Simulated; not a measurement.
{"formula": "Cr5B3", "space_group": "I4/mcm", "property": "electric field gradients and quadrupole couplings", "method": {"name": "r²SCAN", "program": "dft", "known_error": "In our tests on 74 crystals, 83 quadrupole couplings of various elements lay typically 10% from the measured ones, and within 25% four times in five, though small ones can be far off."}, "notes": ["The gradients are for atoms at rest. Vzz is the tensor's principal value of largest size. A coupling is the size of eQVzz/h, for the isotope's tabulated quadrupole moment Q (Stone, IAEA, INDC(NDS)-0833, 2021). A site's number counts its element's sites in the structure's order.", "The remaining notes are on the crystal's structure and ground state.", "r²SCAN puts the magnetic metals Cr, Fe and Co too low in energy beside many of their compounds, so one that has been made can seem unstable, most of all where that element is among its competing phases."], "caution": "Some of these results are doubtful; see the notes after them.", "values": {"sites": {"Cr1": {"Vzz_1e21_V_per_m2": 4.8, "asymmetry": 0.0, "isotope": "53Cr", "quadrupole_coupling_size_MHz": 17.4, "highest_NQR_line_MHz": 8.71}, "Cr2": {"Vzz_1e21_V_per_m2": -2.13, "asymmetry": 0.2, "isotope": "53Cr", "quadrupole_coupling_size_MHz": 7.73, "highest_NQR_line_MHz": 3.89}, "B1": {"Vzz_1e21_V_per_m2": 0.33, "asymmetry": 0.0, "Vzz_axis": "along c (towards a neighbouring Cr)", "isotope": "11B", "quadrupole_coupling_size_MHz": 0.324, "highest_NQR_line_MHz": 0.162}, "B2": {"Vzz_1e21_V_per_m2": 0.26, "asymmetry": 0.85, "Vzz_axis": "at right angles to c (towards a neighbouring B)", "isotope": "11B", "quadrupole_coupling_size_MHz": 0.255, "highest_NQR_line_MHz": 0.142}}}, "structure": {"cell": {"a": 5.41, "c": 9.862}, "sites": [["Cr", "4c", 0, 0, 0], ["Cr", "16l", 0.1714, 0.6714, 0.1459], ["B", "4a", 0, 0, 0.25], ["B", "8h", 0.382, 0.882, 0]], "relaxed_in": "r²SCAN", "starting_structure": "a calculated one from the Materials Project"}, "ground_state": {"method": "r²SCAN", "program": "dft", "energy_above_hull_meV_per_atom": 39, "magnetic_order": "none"}, "notes_on_the_results": {"notes": ["By Löwdin's projections, B1's p orbital along the axis of Vzz holds 0.88 electrons, and the two across it 0.92 each on average; B2's p orbital along the axis of Vzz holds 0.85 electrons, and the two across it 0.93 each on average. These counts move charge from anions to cations, so they compare only between sites with like neighbours, and to about 0.03 electron. So small an imbalance says little about the gradient.", "At Cr1 and Cr2, a coarser mesh of k-points may change the gradient by up to a quarter, or by 0.04 × 10²¹ V/m² where it is small.", "Where the asymmetry is near 1, Vzz's sign and axis say little."]}, "run_times": {"this_property": ["r²SCAN single point with electric field gradients (16 atoms, 1,600 k-points): 7 s on 16 vCPUs (AMD EPYC).", "r²SCAN single point with electric field gradients (16 atoms, 600 k-points): 16 s on 4 vCPUs (Intel Xeon).", "r²SCAN single point (16 atoms, 600 k-points): 16 s on 4 vCPUs (Intel Xeon).", "Together these used 4.0 vCPU-minutes."]}}